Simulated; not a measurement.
{"formula": "BaAu2SnSe4", "space_group": "I222", "property": "spin–orbit splittings at the band edges", "method": {"name": "r²SCAN with spin–orbit coupling", "program": "dft", "known_error": "In our tests on 11 semiconductors with no atom heavier than tellurium, r²SCAN's split-off energies were typically 5% under the measured ones (in Carrier and Wei, arXiv:cond-mat/0403409), while its gaps are usually too narrow, and its spin splittings have had only one test against measurement (Sakano et al., arXiv:1205.3005)."}, "notes": ["The bands, and so the gap, were made self-consistent with spin–orbit coupling, with no atom moved.", "Coordinates of k are in the reciprocal axes of the conventional cell."], "caution": "The crystal's structure or ground state is in some doubt; see the notes after the results.", "values": {"r²SCAN_gap_without_the_coupling_eV": 0.83, "r²SCAN_gap_with_the_coupling_eV": 0.8, "valence_top_at": "near k = (0.06, 0, 1)", "conduction_bottom_at": "near k = (0.01, 0.01, 1)", "valence_spin_splitting_meV": 24, "valence_spin_splitting_coefficient_α_eV_Å": 0.33, "conduction_spin_splitting_meV": 4, "conduction_spin_splitting_coefficient_α_eV_Å": 0.19}, "structure": {"cell": {"a": 6.83, "b": 8.052, "c": 8.375}, "sites": [["Ba", "2a", 0, 0, 0], ["Au", "4j", 0, 0.5, 0.1757], ["Sn", "2c", 0, 0, 0.5], ["Se", "8k", 0.2136, 0.1829, 0.3209]], "relaxed_in": "r²SCAN+rVV10", "starting_structure": "a calculated one, made by putting other elements into a structure from the Materials Project or the Crystallography Open Database and relaxing it with the learned potential PET-OMat"}, "ground_state": {"method": "r²SCAN+rVV10", "program": "dft", "energy_above_hull_meV_per_atom": 22, "magnetic_order": "none"}, "notes_on_the_results": {"notes": ["Without the coupling, neither edge is a threefold level that lies clear of the other bands, so no split-off energy is given.", "Spins at the valence edge: the band's two branches lie 24 meV apart. The edge lies 0.057 Å⁻¹ from the zone-boundary point k = (0, 0, 1), where time reversal makes them meet, and 7.0 meV higher than the band there. Near that point they part by 2αk, with a linear coefficient α of 0.33 eV Å along [0 1 0], 0.21 along [1 0 0], and 0.12 at right angles to both. The edge's offset is partly in a direction with less splitting, and parts the levels only as 0.037 Å⁻¹ would at the largest α. The spins point towards the point or away from it, in a radial pattern, one way where k lies along [0 1 0] and the other way where it lies across that. Their component along any one axis makes up at most 65% of their squared length, with each direction of k weighted by its splitting squared. Rashba's pattern makes up 0% of the spins' squared length, with the same weights.", "Spins at the conduction edge: the band's two branches lie 4.3 meV apart. The edge lies 0.013 Å⁻¹ from the zone-boundary point k = (0, 0, 1), where time reversal makes them meet, and under 1 meV lower than the band there. Near that point they part by 2αk, with a linear coefficient α of 0.19 eV Å along [1 0 0], 0.15 along [0 1 0], and next to nothing at right angles to both. The spins turn the opposite way to k as k goes round the point, in Dresselhaus's pattern. Their component along any one axis makes up at most 61% of their squared length, with each direction of k weighted by its splitting squared. Rashba's pattern makes up 0% of the spins' squared length, with the same weights.", "The remaining notes are on the crystal's structure and ground state.", "The crystal lies 22 meV per atom above another structure of this formula, one built by analogy with a form of BaAu₂SnS₄, in space group C222_1.", "At its size, the gap in r²SCAN+rVV10 is typically 20 to 40% too narrow, by our tests, and can be under half the real one."]}, "run_times": {"this_property": ["r²SCAN single point, 2 runs (8 atoms): 11 s (45 k-points) and 24 s (192 k-points) on 4 vCPUs (AMD EPYC).", "r²SCAN single point with band energies, 2 runs (8 atoms, 108 k-points): 16 s (bands at 8 k-points) and 43 s (bands at 107 k-points) on 4 vCPUs (AMD EPYC).", "r²SCAN+SOC single point with band energies (8 atoms, 4×4×4 k-mesh, with a search for the band edges over many further k-points): 48 s on 16 vCPUs (AMD EPYC).", "Together these used 19 vCPU-minutes."]}}